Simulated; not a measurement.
{"formula": "C12H16FeN2O8", "space_group": "C2/m", "property": "Bader charges", "method": {"name": "r²SCAN+rVV10, with Bader's analysis of the density", "program": "our DFT code", "known_error": "In our tests on over 100 crystals, our DFT code's and VASP's mean charges of an element differed by 0.01 e in the median, and by about 0.3 e at most, in perchlorates, where our DFT code's match a calculation with all the electrons."}, "notes": ["Sites are numbered by element in the order of the structure's list, and are given only where an element's atoms differ by 0.05 e or more.", "A Bader charge is not an oxidation state: in a salt it's usually smaller, and in an alloy it also counts how the atoms share the space.", "Our own script averages the atoms' charges, and gives any maximum of the density on a bond between two like atoms of a non-metal or metalloid to those atoms.", "The remaining notes are on the crystal's structure and ground state.", "Without a U, the gap in r²SCAN+rVV10 of a compound with moments on an open d shell can be several times too narrow.", "r²SCAN+rVV10 can choose the wrong magnetic order, or give one to a crystal that really has none."], "caution": "Some of these results are doubtful; see the notes after them.", "values": {"mean_charges_e": null}, "structure": {"cell": {"a": 13.939, "b": 6.61, "c": 8.437, "beta": 117.49}, "sites": [["N", "4i", 0.1492, 0, 0.2395], ["H", "4i", 0.07, 0, 0.3959], ["H", "4i", 0.2451, 0, 0.111], ["H", "4i", 0.4154, 0, 0.6861], ["H", "4i", 0.418, 0, 0.3873], ["H", "8j", 0.0985, 0.1625, 0.827], ["H", "8j", 0.1095, 0.3194, 0.9781], ["Fe", "2a", 0, 0, 0], ["C", "4i", 0.1482, 0, 0.3973], ["C", "4i", 0.2313, 0, 0.7287], ["C", "4i", 0.2417, 0, 0.5601], ["C", "4i", 0.2462, 0, 0.2407], ["C", "4i", 0.3417, 0, 0.5605], ["C", "4i", 0.3431, 0, 0.3967], ["O", "4i", 0.1365, 0, 0.712], ["O", "4i", 0.3163, 0, 0.876], ["O", "8j", 0.06, 0.224, 0.888]], "relaxed_in": "r²SCAN+rVV10", "starting_structure": "a measured one from the Crystallography Open Database"}, "ground_state": {"method": "r²SCAN+rVV10", "program": "our DFT code", "energy_above_hull_meV_per_atom": 152, "magnetic_order": "antiferromagnetic", "kind_of_order_is_decided_in_this_method": false}, "notes_on_the_results": {"notes": ["A run for this analysis departs from the ground state's: a moment differs by 1.67 μB. So one of the two isn't converged, or they are in different states. For that reason its figures, which follow, don't count as the crystal's values.", "Bader charges, in e, as each element's mean: N −1.32, H +0.37, Fe +1.40, C +0.46 and O −1.28.", "Where an element's atoms differ, their charges by site are: H1 +0.13, H2 +0.10, H3 +0.13, H4 +0.07, H5 +0.64, H6 +0.64, C1 +0.54, C2 +1.74, C3 −0.01, C4 +0.49, C5 −0.03 and C6 −0.01.", "The atoms' regions have mean volumes, in Å³, of: N 12.7, H 3.8, Fe 9.8, C 9.0 and O 17.0.", "The remaining notes are on the crystal's structure and ground state.", "Its volume ends 7% smaller than in the measured structure from which it began. The calculation leaves out thermal and zero-point expansion.", "The magnetic order is undecided, since the lowest states are too close to rank with confidence.", "The gap depends on the order: in r²SCAN+rVV10 and on the same k-points, another state, with a net moment of 4.0 μB per formula unit, has a gap that is 0.10 eV narrower."]}, "run_times": {"this_property": ["Our DFT code, r²SCAN+rVV10 single point with Bader charges (78 atoms, 64 k-points, spin-polarised): 2.2 min on 16 vCPUs (AMD EPYC)."]}}